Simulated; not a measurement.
{"formula": "Ba2MgAg3Sb4", "space_group": "P-4m2", "property": "Mössbauer parameters", "of": {"nucleus": "121Sb"}, "method": {"name": "r²SCAN+rVV10", "program": "dft", "known_error": "In our tests its isomer shifts missed 16 measured ones by 0.5 mm/s on average, and its quadrupole couplings missed 83 measured ones of various elements, three of them Sb's, by 10% in the median."}, "notes": ["The parameters are for atoms at rest. Velocities are for the γ ray of 37.13 keV. The coupling is eQVzz, for the ground level's tabulated quadrupole moment Q of −543 mb (Stone, IAEA, INDC(NDS)-0833, 2021). A site's number counts its element's sites in the structure's order.", "The isomer shift is against InSb, from the density at the nucleus by a straight line that is fitted to the measured shifts of 16 sites. In our tests that line put InSb itself at +0.47 mm/s, and not at zero. How well it ranks similar crystals hasn't been tested.", "Spin–orbit coupling is left out, which can move the gradients at and beside Sb. In our tests it moved some heavy elements' by next to nothing, and Bi's in Bi₂Se₃ by over half.", "Where the asymmetry is near 1, the signs and Vzz's axis say little."], "caution": "Some of these results are doubtful; see the notes after them.", "values": {"sites": {"Sb1": {"isomer_shift_mm_per_s": -1.57, "quadrupole_coupling_mm_per_s": 13.31, "Vzz_1e21_V_per_m2": -30.4, "asymmetry": 0, "Vzz_axis": "along c"}, "Sb2": {"isomer_shift_mm_per_s": -1.57, "quadrupole_coupling_mm_per_s": 13.09, "Vzz_1e21_V_per_m2": -29.9, "asymmetry": 0, "Vzz_axis": "along c"}, "Sb3": {"isomer_shift_mm_per_s": 1.53, "quadrupole_coupling_mm_per_s": 2.81, "Vzz_1e21_V_per_m2": 6.42, "asymmetry": 0.97}}, "mean_isomer_shift_mm_per_s": -0.02}, "structure": {"cell": {"a": 4.832, "c": 11.725}, "sites": [["Ba", "2g", 0, 0.5, 0.2577], ["Mg", "1a", 0, 0, 0], ["Ag", "1b", 0.5, 0.5, 0], ["Ag", "2g", 0, 0.5, 0.6303], ["Sb", "1c", 0.5, 0.5, 0.5], ["Sb", "1d", 0, 0, 0.5], ["Sb", "2g", 0, 0.5, 0.8639]], "relaxed_in": "r²SCAN+rVV10", "starting_structure": "a calculated one from the Alexandria database"}, "ground_state": {"method": "r²SCAN+rVV10", "program": "dft", "energy_above_hull_meV_per_atom": 7, "magnetic_order": "none"}, "notes_on_the_results": {"notes": ["At Sb3 the asymmetry is so near 1 that the quadrupole coupling and Vzz have no sign.", "By Löwdin's projections, Sb1's valence shell holds 1.73 s and 3.62 p electrons, of which the p orbital along the axis of Vzz holds 1.42 electrons, and the two across it 1.10 each on average; Sb2's valence shell holds 1.73 s and 3.62 p electrons, of which the p orbital along the axis of Vzz holds 1.41 electrons, and the two across it 1.11 each on average; Sb3's valence shell holds 1.63 s and 4.32 p electrons, of which the p orbital along the axis of Vzz holds 1.49 electrons, and the two across it 1.42 each on average. These counts move charge from anions to cations, so they compare only between sites with like neighbours, and to about 0.03 electron. In our tests such counts followed large changes of a gradient, but not always those of about 10%. In a few test crystals an s electron was worth about −19 mm/s of shift, and a p electron +1."]}, "run_times": {"this_property": ["r²SCAN+rVV10 single point with electric field gradients, 2 runs (10 atoms): 21 s (726 k-points) and 32 s (1,440 k-points) on 16 vCPUs (AMD EPYC).", "r²SCAN+rVV10 single point (10 atoms, 300 k-points): 55 s on 4 vCPUs (AMD EPYC).", "Together these used 18 vCPU-minutes."]}}